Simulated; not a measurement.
{"material": "amorphous Ge₂₈Si₂₀Te₃₀Se₂₂", "nominal_atomic_percent": {"Ge": 28.0, "Se": 22.0, "Si": 20.0, "Te": 30.0}, "how_its_cells_were_made": "A learned potential (a NEP) cooled 6 melts of about 100 atoms (starting temperature 1200 K) at 0.7 K/ps, under 0.3 GPa, and another, PET-MAD, annealed them. VASP, in r²SCAN+rVV10 without spin, then relaxed each glass's atoms and volume at 0 K. The melts were cooled under a load, which was chosen to bring six trial glasses near their measured densities. So fast a quench leaves more disorder than a real glass has, and the composition may really crystallise or unmix.", "cell": "Number 6 of 6. One cell's values scatter about the glass's.", "atoms_in_the_cell": {"Ge": 28, "Se": 22, "Si": 20, "Te": 30}, "structure": {"method": "A learned potential's quench, last relaxed in r²SCAN+rVV10 by our DFT code.", "cubic_cell_side_angstrom": 14.233, "positions_angstrom": {"Ge": [[0.91, 10.36, 5.25], [3.51, 9.06, 1.52], [11.72, 0.98, 3.84], [5.84, 6.84, 13.27], [11.82, 11.01, 1.26], [13.22, 9.18, 8.22], [9.73, 5.11, 2.99], [1.19, 8.78, 9.39], [3.43, 13.96, 12.7], [5.74, 13.37, 6.35], [0.12, 14.07, 10.72], [4.72, 0.36, 2.76], [3.26, 5.33, 8.68], [4.93, 11.87, 13.02], [11.87, 7.36, 13.29], [3.03, 10.37, 13.67], [10.27, 8.29, 11.53], [3.5, 12.48, 2.67], [10.89, 0.15, 7.46], [1.51, 10.27, 11.52], [5.9, 5.12, 5.36], [7.47, 2.72, 9.18], [5.02, 10.57, 2.72], [1.7, 8.89, 3.19], [1.61, 0.86, 5.47], [6.81, 6.74, 1.88], [8.03, 2.12, 5.52], [6.37, 11.38, 0.81]], "Se": [[2.67, 9.67, 7.63], [13.84, 7.97, 6.14], [13.44, 10.61, 12.24], [13.85, 1.1, 8.74], [4.85, 6.71, 7.42], [3.37, 3.76, 3.26], [0.48, 4.4, 1.06], [10.15, 13.03, 5.46], [14.17, 4.53, 4.55], [11.04, 1.4, 12.48], [10.5, 9.56, 5.32], [12.33, 13.4, 0.78], [2.49, 3.27, 7.67], [9.57, 11.28, 2.4], [4.61, 1.02, 10.81], [2.61, 7.0, 4.55], [9.89, 3.22, 9.67], [7.47, 10.39, 10.09], [4.34, 6.82, 1.21], [8.72, 0.59, 1.13], [8.04, 3.49, 13.04], [4.91, 4.74, 10.31]], "Si": [[8.87, 1.34, 13.16], [1.51, 3.28, 11.28], [3.72, 8.25, 6.06], [13.08, 4.94, 2.59], [12.57, 12.48, 11.28], [1.16, 3.4, 2.98], [3.82, 3.03, 11.42], [11.97, 7.9, 4.8], [6.04, 10.08, 11.85], [5.43, 9.56, 4.94], [1.24, 6.36, 9.64], [0.67, 3.12, 9.08], [3.64, 1.77, 4.37], [11.76, 11.47, 5.43], [9.51, 4.49, 11.5], [9.27, 12.33, 12.88], [8.52, 12.49, 0.84], [12.49, 7.24, 2.6], [9.4, 10.58, 11.33], [11.33, 13.44, 13.01]], "Te": [[7.14, 7.79, 4.35], [4.43, 8.24, 11.34], [11.27, 3.23, 1.99], [13.45, 11.7, 7.37], [8.28, 6.65, 10.92], [7.94, 4.51, 7.08], [10.99, 8.02, 8.97], [1.65, 12.22, 0.85], [0.42, 0.99, 3.02], [7.4, 9.15, 13.86], [1.36, 5.72, 12.08], [2.8, 12.62, 5.22], [2.25, 12.51, 10.3], [0.48, 1.51, 12.74], [6.69, 10.81, 6.67], [7.67, 13.9, 11.71], [8.13, 0.42, 7.75], [5.3, 1.22, 0.3], [6.86, 13.65, 3.88], [0.09, 8.17, 1.2], [10.74, 11.9, 9.61], [7.32, 4.17, 2.84], [11.82, 4.91, 12.42], [13.37, 11.64, 3.51], [10.55, 5.88, 5.38], [3.99, 3.6, 13.91], [11.69, 2.32, 6.1], [13.48, 5.15, 8.64], [10.19, 7.33, 1.46], [5.33, 2.4, 6.14]]}}, "density": {"method": "The volume that VASP's r²SCAN+rVV10 gave after the learned potential's quench.", "known_error": "It was about 4% under the measured density in 32 chalcogenide glasses and films.", "g_per_cm3": 4.7}, "thermal_conductivity": {"method": "Calculated by the harmonic theory of Allen and Feldman, in r²SCAN+rVV10 without spin, by our plane-wave PAW DFT code. That relaxed the cell's atoms again at its volume, to 0.003 eV/Å, and found its force constants by perturbation theory, at 300 eV and Γ. They were interpolated to 4×4×4 wavevectors. The long-ranged forces of the Born charges are left out in this cell, where the filled and empty levels at that k-point, which may be a defect's, lie within 0.5 eV, and the levels there are smeared by 0.05 eV. A mode's diffusivity sums its couplings to the others by the heat flux, and we gave that sum's delta function a Gaussian's standard deviation of 0.4 meV, which is four spacings of the lower half of the modes. The modes have Bose–Einstein statistics, and the structure is frozen at every temperature. Anharmonicity, the long free paths of sound waves, any electrons' heat and a film's interfaces are left out.", "known_error": "It usually reads low, and it failed its check on changes. For about 35 chalcogenide glasses and films at room temperature, it gave a median of about 0.75 of the measured value, and 0.6 to 1.15 for eight in ten. Most bulk selenides read about 0.7, as did Ge₂Sb₂Te₅, the best-measured film, while one laboratory's films and two Te-rich glasses mostly read high. It followed the changes among bulk Ge–Ga–Se glasses, but among like tellurides it did worse than assuming none. Other temperatures are unchecked, and many such glasses soften or crystallise below 600 K.", "at_300_k_w_per_m_k": 0.159, "along_x_y_and_z_at_300_k_w_per_m_k": [0.16, 0.18, 0.139], "by_temperature_w_per_m_k": {"100 K": 0.145, "150 K": 0.153, "200 K": 0.157, "250 K": 0.158, "300 K": 0.159, "400 K": 0.16, "500 K": 0.161, "600 K": 0.161}}, "run_times": ["r²SCAN+rVV10 relaxation, perturbation theory and Allen–Feldman sums in our DFT code (100 atoms): 1,000 s on 16 vCPUs (AMD EPYC)."]}